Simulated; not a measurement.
{"formula": "Ba2ScNbO6", "space_group": "Fm-3m", "property": "electric field gradients and quadrupole couplings", "method": {"name": "r²SCAN", "program": "dft", "known_error": "In our tests on 74 crystals, 83 quadrupole couplings of various elements lay typically 10% from the measured ones, and within 25% four times in five, though small ones can be far off."}, "notes": ["The gradients are for atoms at rest. Vzz is the tensor's principal value of largest size. A coupling is the size of eQVzz/h, for the isotope's tabulated quadrupole moment Q (Stone, IAEA, INDC(NDS)-0833, 2021).", "The remaining notes are on the crystal's structure and ground state.", "In a wide-gap oxide of Ti, V, Nb, Ta, Mo or W, the gap in r²SCAN is typically 0 to 15% below the measured edge of absorption, by our tests."], "structure": {"cell": {"a": 8.238}, "sites": [["Ba", "8c", 0.25, 0.25, 0.25], ["Sc", "4a", 0, 0, 0], ["Nb", "4b", 0.5, 0.5, 0.5], ["O", "24e", 0.2571, 0, 0]], "relaxed_in": "r²SCAN", "starting_structure": "a calculated one from the Materials Project"}, "values": {"sites": {"Ba": {"Vzz_1e21_V_per_m2": 0.0}, "Sc": {"Vzz_1e21_V_per_m2": 0.0}, "Nb": {"Vzz_1e21_V_per_m2": 0.0}, "O": {"Vzz_1e21_V_per_m2": 0.23, "asymmetry": 0.0, "Vzz_axis": "along ⟨100⟩ (along its bonds to Nb and Sc)", "isotope": "17O", "quadrupole_coupling_size_MHz": 0.14, "highest_NQR_line_MHz": 0.042}}}, "ground_state": {"method": "r²SCAN", "program": "dft", "energy_above_hull_meV_per_atom": 0, "magnetic_order": "none"}, "notes_on_the_results": {"notes": ["Among the atoms of O, Vzz lies along 3 different directions.", "By Löwdin's projections, O's p orbital along the axis of Vzz holds 1.65 electrons, and the two across it 1.66 each on average. These counts move charge from anions to cations, so they compare only between sites with like neighbours, and to about 0.03 electron. In our tests an imbalance of under 0.2 electron followed the gradient poorly."]}, "run_times": {"this_property": ["r²SCAN single point with electric field gradients (10 atoms, 7×7×7 k-mesh): 7 s on 4 vCPUs (AMD EPYC).", "r²SCAN single point (10 atoms, 7×7×7 k-mesh): 5 s on 4 vCPUs (AMD EPYC).", "Together these used 48 vCPU-seconds."]}}